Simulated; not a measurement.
{"formula": "C5H5NS", "space_group": "P2_1/c", "property": "refractive index and optical absorption", "method": {"name": "r²SCAN+rVV10 by independent particles, moved to HSE06's gap, without excitons, local fields, phonons or spin–orbit coupling", "program": "dft", "known_error": "In our tests on three crystals of molecules or rare-gas atoms the refractive index was 6 to 9% too high, partly because their relaxed cells are denser than the measured ones."}, "notes": ["Local fields, which are strong in a molecule or a molecular ion, would lower the index most along its bonds, and can halve the birefringence.", "The onsets rest on HSE06's gap, which is too narrow in such crystals, and leave out excitons, which lower a real edge and so take back much of that error, or reverse it. In our two tests, that gap lay 0.3 and 0.4 eV above the measured edge of absorption.", "Coordinates of k are in the reciprocal axes of the conventional cell.", "The remaining notes are on the crystal's structure and ground state.", "In a crystal of molecules, the gap in r²SCAN+rVV10 was typically 35 to 45% narrower than by G₀W₀ in our tests."], "values": {"refractive_index_at_long_wavelengths": 1.98, "electronic_permittivity": 3.94, "refractive_index_at_589_nm": 2.11, "refractive_index_at_589_nm_by_polarisation": {"nearly perpendicular to the bc plane": 1.7, "along b": 2.21, "at 7° from c": 2.35}, "birefringence_at_long_wavelengths": 0.521, "birefringence_at_589_nm": 0.648, "abbe_number": 9.4, "onset_of_direct_absorption_at_1_per_μm_eV": 3.37, "onset_above_band_gap_eV": 0.11, "onset_of_direct_absorption_at_10_per_μm_eV": 3.46, "direct_absorption_at_589_nm_per_μm": 0, "efficiency_of_an_ideal_solar_cell_0.5_μm_thick_by_direct_absorption_percent": 1.8}, "structure": {"cell": {"a": 6.926, "b": 6.087, "c": 11.642, "beta": 90.41}, "sites": [["C", "4e", 0.1802, 0.2339, 0.3613], ["C", "4e", 0.1786, 0.1257, 0.7696], ["C", "4e", 0.2532, 0.0169, 0.3506], ["C", "4e", 0.3166, 0.1064, 0.1511], ["C", "4e", 0.3221, 0.5408, 0.7399], ["H", "4e", 0.1196, 0.2107, 0.9416], ["H", "4e", 0.1256, 0.5411, 0.2756], ["H", "4e", 0.2439, 0.0773, 0.5981], ["H", "4e", 0.3691, 0.0683, 0.0661], ["H", "4e", 0.3808, 0.7029, 0.7245], ["N", "4e", 0.2453, 0.1896, 0.6663], ["S", "4e", 0.2555, 0.6638, 0.9626]], "relaxed_in": "r²SCAN+rVV10", "starting_structure": "a measured one from the Crystallography Open Database"}, "ground_state": {"method": "r²SCAN+rVV10", "program": "dft", "energy_above_hull_meV_per_atom": 183, "magnetic_order": "none"}, "notes_on_the_results": {"notes": ["Every transition is moved up by 0.75 eV, which makes the least direct gap 3.36 eV, as in HSE06. The band gap in HSE06 is 3.26 eV, and without phonons nothing is absorbed between the two.", "The transition across r²SCAN+rVV10's least direct gap, at the zone-boundary point k = (0.5, 0, 0), is weak: its Kane energy 2|p|²/m is 0.18 eV, as a mean over polarisations. The first transition at that point whose mean Kane energy is 1 eV or more lies 0.61 eV higher.", "Some polarisation reaches 1 per μm at 3.36 eV, and at 3.45 eV all of them do, a spread of 0.09 eV. The first polarisation lies along b and the last nearly perpendicular to the bc plane, 90° apart.", "Up to 10 eV, the mean ε₂, smoothed by 0.1 eV, has peaks of 7.8 at 3.9 eV, 2.6 at 5.8 eV, 4.2 at 6.5 eV and 2.8 at 7.7 eV.", "The remaining notes are on the crystal's structure and ground state.", "Its volume ends 6% smaller than in the measured structure from which it began. The calculation leaves out thermal and zero-point expansion."]}, "run_times": {"this_property": ["HSE06 single point with band energies (48 atoms, 24 k-points, bands at 5 k-points): 21 s on 32 vCPUs (Intel Xeon).", "r²SCAN+rVV10 single point with independent-particle optics (48 atoms, 36 k-points, 18-point k-mesh for the optics, 190 bands, k·p interpolation between the k-points): 31 s on 16 vCPUs (AMD EPYC).", "r²SCAN+rVV10 single point with independent-particle optics (48 atoms, 36 k-points, 1 k-point for the optics, 68 empty bands): 19 s on 16 vCPUs (Intel Xeon).", "Together these used 25 vCPU-minutes."]}}